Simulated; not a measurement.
{"formula": "Y3MgAg", "space_group": "Cmcm", "property": "magnetic ground state among collinear orders", "method": {"name": "r²SCAN", "program": "dft", "known_error": "On metals with no moment on V to Ni or in an f shell in our tests, it told rightly whether a magnet has a net moment or is an antiferromagnet in 4 of 7, gave moments to 7 of 18 that have no magnetic order, and made weak magnets' moments several times too large. Its competing phases and elements may have used any of our builds. Put on one zero, their energies agreed within 0.13 meV per atom in nine of ten, but about one magnetic run in fifty ended in another state."}, "notes": ["The moments are spins alone, and a site's is that within a sphere whose radius is about 0.4 of its atom's shortest bond.", "A label such as Y1 counts that element's sites, in the structure's order.", "The polarisation is averaged over about 0.1 eV.", "r²SCAN can give a metal moments that are too large, or that the real one lacks, and can choose the wrong order."], "caution": "Some of these results are doubtful; see the notes after them.", "structure": {"cell": {"a": 5.219, "b": 20.123, "c": 5.203}, "sites": [["Y", "4c", 0, 0.0601, 0.25], ["Y", "4c", 0, 0.2494, 0.25], ["Y", "4c", 0, 0.4365, 0.25], ["Mg", "4c", 0, 0.8453, 0.25], ["Ag", "4c", 0, 0.6601, 0.25]], "relaxed_in": "r²SCAN", "starting_structure": "a calculated one from the Alexandria database"}, "values": {"magnetic_order": "ferromagnetic", "kind_of_order_is_decided_in_this_method": false, "net_moment_μB_per_formula_unit": 1.36, "magnetisation_T": 0.12, "site_moments_μB": {"Y1": 0.28, "Y2": 0.06, "Y3": 0.27}, "spin_polarisation_at_fermi_level_percent": 12, "list_of_orders": [{"order": "parallel spins", "energy_meV_per_magnetic_atom": 0}, {"order": "spins opposed in none of the Y1–Y1 pairs at 3.55 Å and all at 5.22 Å (0.3 μB on only half of the Y)", "energy_meV_per_magnetic_atom": 1.4}, {"order": "parallel spins (0.3 μB on only half of the Y)", "energy_meV_per_magnetic_atom": 3.7}]}, "ground_state": {"method": "r²SCAN", "program": "dft", "energy_above_hull_meV_per_atom": 59}, "notes_on_the_results": {"notes": ["By their coarse meshes of k-points, the list's energies can be several meV off.", "The magnetic order is undecided, since the lowest states are too close to rank with confidence. One of them has opposed spins and no net moment, and the values are for another.", "No state is clearly lower than this one, of those found from 20 collinear starts. The list's distances and energies, per magnetic atom, are from rougher runs with fewer k-points, on the structure relaxed from parallel spins. With the two compared states relaxed and with the full k-points, the best other state lies 0.2 meV per magnetic atom lower. That is so slight that parallel spins are shown by convention. The list leaves out further states, from +5.4 up. The atoms that count as magnetic here are 2/3 of the Y."]}}